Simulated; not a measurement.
{"formula": "Ni2RhZnN", "space_group": "P4/mmm", "property": "electric field gradients and quadrupole couplings", "method": {"name": "r²SCAN", "program": "our DFT code", "known_error": "In our tests on 74 crystals, 83 quadrupole couplings of various elements lay typically 10% from the measured ones, and within 25% four times in five, though small ones can be far off."}, "notes": ["The gradients are for atoms at rest. Vzz is the tensor's principal value of largest size. A coupling is the size of eQVzz/h, for the isotope's tabulated quadrupole moment Q (Stone, IAEA, INDC(NDS)-0833, 2021).", "The gradient at Ni is less sure than the known error says. In our repeats of gradients over 0.3 × 10²¹ V/m² that passed our other checks, our DFT code's and VASP's sizes differed by over a quarter at 17 of 48 sites of Ni and 12 of 44 of Ir, against 4% of all others."], "caution": "Some of these results are doubtful; see the notes after them.", "values": {"sites": {"Ni": {"Vzz_1e21_V_per_m2": 4.59, "asymmetry": 0.77, "isotope": "61Ni", "quadrupole_coupling_size_MHz": 18.0, "highest_NQR_line_MHz": 9.85}, "Rh": {"Vzz_1e21_V_per_m2": 3.05, "asymmetry": 0.0}, "Zn": {"Vzz_1e21_V_per_m2": 3.47, "asymmetry": 0.0, "isotope": "67Zn", "quadrupole_coupling_size_MHz": 10.2, "highest_NQR_line_MHz": 3.07}, "N": {"Vzz_1e21_V_per_m2": 0.87, "asymmetry": 0.0, "Vzz_axis": "along c (towards a neighbouring Rh)", "isotope": "14N", "quadrupole_coupling_size_MHz": 0.431, "highest_NQR_line_MHz": 0.324}}}, "structure": {"cell": {"a": 3.718, "c": 4.047}, "sites": [["Ni", "2e", 0, 0.5, 0.5], ["Rh", "1a", 0, 0, 0], ["Zn", "1c", 0.5, 0.5, 0], ["N", "1b", 0, 0, 0.5]], "relaxed_in": "r²SCAN", "starting_structure": "a calculated one from the Alexandria database"}, "ground_state": {"method": "r²SCAN", "program": "our DFT code", "energy_above_hull_meV_per_atom": 56, "magnetic_order": "none"}, "notes_on_the_results": {"notes": ["By Löwdin's projections, N's p orbital along the axis of Vzz holds 1.41 electrons, and the two across it 1.45 each on average. These counts move charge from anions to cations, so they compare only between sites with like neighbours, and to about 0.03 electron. In our tests an imbalance of under 0.2 electron followed the gradient poorly.", "At Ni, Rh and Zn, a coarser mesh of k-points may change the gradient by up to a quarter, or by 0.04 × 10²¹ V/m² where it is small."]}, "run_times": {"this_property": ["Our DFT code, r²SCAN single point with electric field gradients, 2 runs (5 atoms): 25 s (3,168 k-points) and 47 s (6,776 k-points) on 4 vCPUs (Intel Xeon).", "Our DFT code, r²SCAN single point (5 atoms, 1,536 k-points): 15 s on 4 vCPUs (AMD EPYC).", "Together these used 5.8 vCPU-minutes."]}}